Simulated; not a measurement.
{"property": "core-level binding energies and their shifts (XPS)", "surface": "bare Mo(110)", "species": "SiH3(NEt2) ((diethylamino)silane), adsorbed whole. Its Si is bonded to 2 Mo of the surface; 2 of its H are each bonded to 1 Mo of the surface; its N is bonded to 1 Mo of the surface.", "structure_from": "r²SCAN+rVV10 in our DFT code relaxed it, after a search with a learned potential. It's the lowest structure found in which the adsorbate stays whole, but the search also met a lower product of a reaction. In that functional it lies at -3.41 eV from the clean slab and the free adsorbate.", "series": ["Core levels after adsorption of the monoaminosilanes on bare Mo(110), changing the amino group", "Core levels after adsorption of SiH3(NEt2) on the close-packed faces of bare metals, changing the metal", "Core levels after adsorption of SiH3(NEt2) on the metals, nitrides and oxides that meet in selective deposition, changing the surface"], "slab": "The slab was cut from the bulk crystal, with 4 atomic layers. The lowest 2 are held at the bulk's places. Here its cell has 64 Mo, Si, 13 H, 4 C and N in all, on 1.12 nm², which makes 0.89 of the added species per nm².", "definition": "A binding energy is the energy that takes one electron out of that atom's core shell, with the other electrons relaxed and the nuclei held, as in the main line of an X-ray photoelectron spectrum (XPS). It counts from the Fermi level. For a shift from a gas, the clean face's work function is added. A shift is this line less the other, so that a positive one is a higher binding energy. Its initial-state part is the change in the depth of the shell's Kohn–Sham level without a hole, and its final-state part is the rest, which is negative where the hole is better screened. Satellites, multiplets and vibrations are left out.", "method": "Plane-wave PAW DFT in VASP 6.6.1, in r²SCAN, RPBE and PBEsol, all on that one structure, with a cutoff of 450 eV, real-space projectors, Gaussian smearing of 0.15 eV, a Γ-centred 3×3 mesh, and the Coulomb kernel cut off across the vacuum. The PAW files are Mo_sv, Si_GW, H, C and N_GW. Each energy is the difference of two self-consistent total energies, with and without the hole (ΔSCF). The hole is spherical and has no spin, and the rest of the core is frozen. The runs have no spin. The electron goes to the Fermi level. Our own classical correction, for a charge and its mirror image with the calculated dipole, takes out the repulsion of the hole's periodic images. Charges are Bader's, from critic2, and count the hole's own. They're only a rough guide to a shift, since a hole makes its atom's basin swell, and the border between two atoms of one element moves easily. So a species' gain of Bader electrons overstates what the hole draws from the slab, most of all where its atom is bonded to the surface. A bond here is a distance within about 0.4 Å of the sum of two covalent radii.", "scale": "The calculation gives only differences, so each functional is made to match one measured line of each element, which no shift depends on: Si 2p3/2 at 107.1 eV in SiH4 gas (our estimate from the 107.3 eV that Ozaki et al., 2016 give for Si 2p, which we take for the doublet's centre); N 1s at 405.52 eV in NH3 gas (as given by Jana and Herbert, 2023); C 1s at 290.84 eV in CH4 gas (as given by Wang and Chong, 2025); Mo 3d5/2 at 227.9 eV from the Fermi level in molybdenum (as given by the X-Ray Data Booklet).", "known_errors": "Our lab check was on faces of metals, clean and with atoms or small molecules. r²SCAN missed 19 measured shifts of the substrate's own top atoms by 0.07 eV on average, or 20% of their mean size (RPBE by 0.06 eV and PBEsol by 0.06 eV), and by 0.1 at most, and had the right sign in 15 of the 15 of 0.2 eV or more. It missed 34 binding energies by 0.20 eV on average, or 0.05% (RPBE by 0.26 eV and PBEsol by 0.27 eV), and by 0.7 at most. In a change of those from one species or surface to another it missed by 0.29 eV, or 23% of the changes' mean size. That met our own marks. It had no case like this one, with such a species on this sort of substrate, so these values' errors may be larger. On the molecules by which we chose the PAW files, r²SCAN's shifts differed on average from those of all-electron PySCF, whose whole core relaxes, by 0.18 eV for Si (7%; 6 molecules; 0.11 eV in the final-state part alone), 0.04 eV for N (1%; 8 molecules; 0.02 eV in the final-state part alone), 0.05 eV for C (1%; 10 molecules; 0.03 eV in the final-state part alone) and 0.17 eV for Mo (3%; 4 molecules; 0.04 eV in the final-state part alone). In tests on Al, Cu or Ru, a line moved by 0.02 eV on average and 0.07 at most with the holes twice as far apart, at the same coverage (6 holes, in PBEsol); by 0.01 eV on average and 0.02 at most with a finer k-mesh (6 holes, in PBEsol); by 0.04 eV on average and 0.14 at most with a cutoff of 600 eV and exact projectors (6 holes, in r²SCAN). At the top of a tall species the holes' distance moved one by 0.11 eV. No thicker slab of a metal was tested. No shift of a surface species from a free molecule was checked against measurements, and such a one also has the error of the face's vacuum level. The lines are for this coverage, and include the field of the species in the other cells. In three PBEsol tests outside metals, a quarter of the coverage moved a line by 0.14 to 0.37 eV, or 14 to 27% of the species' change to the vacuum level. A line also depends on its structure: bonds 0.02 Å shorter moved one molecule's Hf 4f by 0.22 eV.", "substrate": {"about": "Its own lines are of a hole in a supercell of 64 atoms of the bulk crystal, at the slab's calculated lattice. The scales' crystals have lattices of their own, so even a pure metal's line can differ a little from the one that sets its scale.", "binding_energy_eV": {"Mo 3d5/2": {"r²SCAN": 227.9, "RPBE": 227.9, "PBEsol": 227.9}}, "clean_face's_work_function_eV": {"r²SCAN": 4.63, "RPBE": 4.45, "PBEsol": 4.74}, "work_function_with_the_species_in_r²SCAN_eV": 3.81}, "lines": [{"line": "Si 2p3/2", "atom": "Si1", "which_is": "Si in SiH3(NEt2), bonded to 3 H and N, and to 2 Mo of the surface", "atoms_like_it_with_itself": 1, "bond_lengths_ang": {"H": [1.49, 1.71, 1.71], "N": [1.85], "surface Mo": [2.54, 2.54]}, "height_over_the_clean_face's_outermost_heavy_atom_ang": 2.0, "binding_energy_eV": {"r²SCAN": 100.31, "RPBE": 100.33, "PBEsol": 100.32}, "shifts": [{"from": "free SiH3(NEt2)'s Si bonded to 3 H and N", "eV": {"r²SCAN": -1.6, "RPBE": -1.71, "PBEsol": -1.45}, "initial-state_part_in_r²SCAN_eV": 1.47, "final-state_part_in_r²SCAN_eV": -3.07}], "in_r²SCAN": {"bader_charge_without_and_with_the_hole_e": [1.83, 0.92], "species'_gain_of_bader_electrons_with_the_hole": 0.96, "correction_for_the_hole's_images_already_included_eV": -0.01}}, {"line": "N 1s", "atom": "N2", "which_is": "N in SiH3(NEt2), bonded to 2 C and Si, and to Mo of the surface", "atoms_like_it_with_itself": 1, "bond_lengths_ang": {"C": [1.49, 1.49], "Si": [1.85], "surface Mo": [2.33]}, "height_over_the_clean_face's_outermost_heavy_atom_ang": 2.4, "binding_energy_eV": {"r²SCAN": 398.67, "RPBE": 398.71, "PBEsol": 398.83}, "shifts": [{"from": "free SiH3(NEt2)'s N bonded to 2 C and Si", "eV": {"r²SCAN": -0.65, "RPBE": -0.77, "PBEsol": -0.56}, "initial-state_part_in_r²SCAN_eV": 2.0, "final-state_part_in_r²SCAN_eV": -2.65}], "in_r²SCAN": {"bader_charge_without_and_with_the_hole_e": [-1.45, -1.29], "species'_gain_of_bader_electrons_with_the_hole": 0.62, "correction_for_the_hole's_images_already_included_eV": -0.03}}, {"line": "C 1s", "atom": "C3", "which_is": "C in SiH3(NEt2), bonded to 2 H, N and C", "atoms_like_it_with_itself": 2, "bond_lengths_ang": {"H": [1.09, 1.1], "N": [1.49], "C": [1.52]}, "height_over_the_clean_face's_outermost_heavy_atom_ang": 3.1, "binding_energy_eV": {"r²SCAN": 285.55, "RPBE": 285.5, "PBEsol": 285.48}, "shifts": [{"from": "free SiH3(NEt2)'s C bonded to 2 H, N and C", "eV": {"r²SCAN": -1.22, "RPBE": -1.37, "PBEsol": -1.2}, "initial-state_part_in_r²SCAN_eV": 1.11, "final-state_part_in_r²SCAN_eV": -2.33}], "in_r²SCAN": {"bader_charge_without_and_with_the_hole_e": [0.35, -0.76], "species'_gain_of_bader_electrons_with_the_hole": 0.52, "correction_for_the_hole's_images_already_included_eV": -0.05}}, {"line": "C 1s", "atom": "C4", "which_is": "C in SiH3(NEt2), bonded to 3 H and C", "atoms_like_it_with_itself": 2, "bond_lengths_ang": {"H": [1.09, 1.09, 1.09], "C": [1.52]}, "height_over_the_clean_face's_outermost_heavy_atom_ang": 4.5, "doubt": "With a hole in every cell the work function is under 2 eV, so the species probably draws too many electrons. In one such test, putting the holes twice as far apart cut those by 30%, and the line by 0.11 eV. The hole draws much of an electron from the slab, although it lies over 4 Å above the surface. That state may be weak in a spectrum, whose main line would then lie higher.", "binding_energy_eV": {"r²SCAN": 285.3, "RPBE": 285.32, "PBEsol": 285.23}, "shifts": [{"from": "free SiH3(NEt2)'s C bonded to 3 H and C", "eV": {"r²SCAN": -0.55, "RPBE": -0.68, "PBEsol": -0.54}, "initial-state_part_in_r²SCAN_eV": 1.04, "final-state_part_in_r²SCAN_eV": -1.59}], "in_r²SCAN": {"bader_charge_without_and_with_the_hole_e": [-0.02, -1.1], "species'_gain_of_bader_electrons_with_the_hole": 0.51, "range_of_the_like_atoms'_initial-state_shifts_from_this_one_eV": [0.0, 0.15], "correction_for_the_hole's_images_already_included_eV": -0.19}}, {"line": "Mo 3d5/2", "atom": "Mo5", "which_is": "surface Mo bonded to H and 10 Mo, and to Si of the species", "atoms_like_it_with_itself": 2, "bond_lengths_ang": {"H": [1.82], "Mo": "2.71 to 3.16", "species Si": [2.54]}, "height_over_the_clean_face's_outermost_heavy_atom_ang": 0.0, "binding_energy_eV": {"r²SCAN": 227.64, "RPBE": 227.64, "PBEsol": 227.63}, "shifts": [{"from": "the substrate's own line", "eV": {"r²SCAN": -0.26, "RPBE": -0.26, "PBEsol": -0.27}, "initial-state_part_in_r²SCAN_eV": -0.21, "final-state_part_in_r²SCAN_eV": -0.05}], "in_r²SCAN": {"bader_charge_without_and_with_the_hole_e": [0.12, -0.36], "correction_for_the_hole's_images_already_included_eV": 0.0}}, {"line": "Mo 3d5/2", "atom": "Mo6", "which_is": "surface Mo bonded to 10 Mo, and to N of the species", "atoms_like_it_with_itself": 1, "bond_lengths_ang": {"Mo": "2.68 to 3.21", "species N": [2.33]}, "height_over_the_clean_face's_outermost_heavy_atom_ang": 0.1, "binding_energy_eV": {"r²SCAN": 227.84, "RPBE": 227.81, "PBEsol": 227.82}, "shifts": [{"from": "the substrate's own line", "eV": {"r²SCAN": -0.06, "RPBE": -0.08, "PBEsol": -0.07}, "initial-state_part_in_r²SCAN_eV": 0.09, "final-state_part_in_r²SCAN_eV": -0.15}], "in_r²SCAN": {"bader_charge_without_and_with_the_hole_e": [0.27, -0.19], "correction_for_the_hole's_images_already_included_eV": 0.0}}], "agreement_of_the_functionals": {"shifts_whose_sign_they_agree_on": 5, "shifts_whose_sign_they_disagree_on": 0, "other_shifts_within_0.1_eV_of_zero_in_one_or_more": 1, "their_mean_span": "0.14 eV, or 19% of the shifts' mean size"}, "clean_face's_top_atoms'_binding_energies_in_r²SCAN_eV": ["Mo bonded to 10 Mo, 0.0 Å deep: 227.71", "Mo bonded to 14 Mo, 2.1 Å deep: 228.03"], "structure": {"about": "In Å, with z along the outward normal. The atoms with lines are numbered, and the rest of the species and the slab's nearest atoms follow.", "cell_ang": [[10.891, 0.0, 0.0], [-3.63, 10.268, 0.0], [0.0, 0.0, 22.0]], "atoms": ["Si1 0.00 0.00 0.00", "N2 -1.47 1.04 0.40", "C3 -2.61 0.34 1.05", "C4 -2.41 -0.02 2.51", "Mo5 -0.67 -1.45 -1.97", "Mo6 -1.66 1.19 -1.92", "H 0.60 -0.40 1.31", "H 1.05 1.34 -0.17", "H -0.92 -1.43 -0.16", "C -2.27 3.25 1.35", "C -1.12 2.28 1.15", "H -1.90 4.20 1.71", "H -3.02 2.88 2.05", "H -2.81 3.44 0.41", "H -0.32 2.79 0.59", "H -0.69 2.01 2.12", "H -2.79 -0.57 0.48", "H -3.51 0.96 0.92", "H -2.33 0.86 3.15", "H -3.26 -0.60 2.85", "H -1.51 -0.62 2.65", "Mo 1.16 1.13 -1.97", "Mo -2.52 3.73 -2.01", "Mo -4.35 1.14 -2.02", "Mo -1.60 -2.73 -4.17", "Mo 0.21 -0.14 -4.17", "Mo 0.24 -4.01 -2.01", "Mo -0.68 2.42 -4.14", "Mo -2.49 -0.15 -4.14", "Mo -3.43 -1.43 -2.03", "Mo 2.07 -1.45 -2.00", "Mo 0.23 3.73 -2.04", "Mo -3.39 2.41 -4.15", "Mo 1.13 -2.71 -4.15", "Mo -2.50 -4.00 -2.03", "Mo -7.02 1.12 -2.01", "Mo -5.23 3.70 -2.02", "Mo -7.94 3.70 -2.02"]}, "run_times": ["the ground state of a slab in VASP, in PBEsol and then RPBE and then r²SCAN (83 atoms): 3,048 s on 16 vCPUs (AMD EPYC).", "a core hole of a slab in VASP, in PBEsol and then RPBE and then r²SCAN, 6 runs (83 atoms): 2,835 to 4,045 s each on 16 vCPUs (AMD EPYC, Intel Xeon)."]}